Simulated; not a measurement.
{"formula": "Sc2VInC", "space_group": "P4/mmm", "property": "magnetic ground state among collinear orders", "method": {"name": "r²SCAN", "program": "dft", "known_error": "On metals of V to Ni other than oxides and halides in our tests, it told rightly whether a magnet has a net moment or is an antiferromagnet in 82 of 96, made strong magnets' net moments 14% too large on average, and gave moments to 13 of 22 that have no magnetic order. Its competing phases and elements may have used any of our builds. Put on one zero, their energies agreed within 0.13 meV per atom in nine of ten, but about one magnetic run in fifty ended in another state."}, "notes": ["The moments are spins alone, and a site's is that within a sphere whose radius is about 0.4 of its atom's shortest bond.", "The polarisation is averaged over about 0.1 eV.", "Moments that are too large can reverse the polarisation's sign, as they do in iron.", "In our tests r²SCAN made most magnetic metals' net moments too large, a few by over half. A weak moment can be several times too large, and even a large one may not be real."], "caution": "Some of these results are doubtful; see the notes after them.", "structure": {"cell": {"a": 4.575, "c": 4.076}, "sites": [["Sc", "2e", 0, 0.5, 0.5], ["V", "1a", 0, 0, 0], ["In", "1c", 0.5, 0.5, 0], ["C", "1b", 0, 0, 0.5]], "relaxed_in": "r²SCAN", "starting_structure": "a calculated one from the Alexandria database"}, "values": {"magnetic_order": "ferromagnetic", "kind_of_order_is_decided_in_this_method": true, "net_moment_μB_per_formula_unit": 1.85, "magnetisation_T": 0.25, "site_moments_μB": {"V": 1.43, "In": -0.1, "C": -0.15}, "spin_polarisation_at_fermi_level_percent": 20, "list_of_orders": [{"order": "parallel spins", "energy_meV_per_magnetic_atom": 0}, {"order": "spins opposed in none of the V–V pairs at 4.08 Å and 1/4 at 4.58 Å", "energy_meV_per_magnetic_atom": 62}, {"order": "spins opposed in all of the V–V pairs at 4.08 Å and all at 4.58 Å", "energy_meV_per_magnetic_atom": 110}, {"order": "spins opposed in none of the V–V pairs at 4.08 Å and half at 4.58 Å", "energy_meV_per_magnetic_atom": 117}]}, "ground_state": {"method": "r²SCAN", "program": "dft", "energy_above_hull_meV_per_atom": 46}, "notes_on_the_results": {"notes": ["By their coarse meshes of k-points, the list's energies can be several meV off.", "This is the lowest state found from eight collinear starts. The list's distances and energies, per V, are from rougher runs with fewer k-points, on the structure relaxed from parallel spins. With the two compared states relaxed and with the full k-points, the best other state of short period (spins opposed in all of the pairs at 4.08 Å and all at 4.58 Å) lies 104 meV per V higher. An order that turns over less often, as with two layers up and two down, or unevenly, as with one spin in four, lies closer to parallel spins, at +62 meV per V in the rougher runs, but isn't counted as the best other state. The list leaves out further states, from +123 up."]}}